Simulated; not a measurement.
{"formula": "Cu11Zn", "space_group": "P2/m", "property": "relaxed structure and formation energy", "method": {"name": "r²SCAN", "program": "dft", "known_error": "On alloys and other crystals with few anions or none in our tests, it missed measured formation enthalpies by 0.05 eV per atom and volumes by 1.5% on average. Its competing phases and elements may have used any of our builds. Put on one zero, their energies agreed within 0.13 meV per atom in nine of ten, but about one magnetic run in fifty ended in another state."}, "notes": ["A learned potential took the relaxation's first steps, and DFT finished it. No distortion of lower symmetry was looked for, except any that an order of spins or orbitals brings, so the crystal may be unstable against one.", "The hull is built from a list of measured and predicted phases of these elements, in the same method. Most of those were relaxed by a learned potential and then loosely by DFT, which in a few left the potential's cell as it was.", "In our tests the cohesive energies of 22 transition metals missed by 0.4 eV per atom on average, and a compound carries its elements' errors in proportion.", "The states at the Fermi level are averaged over about 0.1 eV.", "A label such as Cu1 counts that element's sites, in the structure's order.", "The formation energy is relative to fcc Cu and hcp Zn.", "Our list of phases has no other structure of this formula, so none was compared."], "values": {"formation_energy_eV_per_atom": -0.023, "energy_above_hull_meV_per_atom": 2, "cohesive_energy_eV_per_atom": 3.72, "band_gap_eV": 0.0, "states_at_fermi_level_per_eV_per_atom": 0.28, "unenhanced_sommerfeld_coefficient_mJ_per_K2_per_mol_of_atoms": 0.67, "density_g_per_cm3": 9.12, "volume_Å3_per_atom": 11.59, "magnetic_order": "none", "dimensions_of_bonding": 3, "is_polar": false, "nearest_neighbours_Å": {"Cu–Cu": 2.51, "Cu–Zn": 2.53}, "neighbours": {"Cu1": "2 Zn at 2.53 Å and 10 Cu (2 at 2.53, 4 at 2.54 and 4 at 2.55 Å) [cuboctahedron]", "Cu2": "10 Cu at 2.52 to 2.56 Å and 2 Zn at 2.55 Å [cuboctahedron]", "Cu3": "12 Cu (3 at 2.53 and 9 at 2.54 Å) [cuboctahedron]", "Cu4": "11 Cu at 2.51 to 2.56 Å and 1 Zn at 2.54 Å [cuboctahedron]", "Cu5": "11 Cu at 2.52 to 2.55 Å and 1 Zn at 2.56 Å [cuboctahedron]", "Zn": "12 Cu at 2.53 to 2.56 Å [cuboctahedron]"}, "lowest_mixture_of_other_formulas": [{"formula": "Cu", "share_of_atoms": 0.667}, {"formula": "Cu3Zn", "space_group": "Pm-3m", "share_of_atoms": 0.333, "formation_energy_eV_per_atom": -0.076, "structure_is_by_analogy": true}], "energy_above_that_mixture_meV_per_atom": 2}, "structure": {"cell": {"a": 4.409, "b": 5.066, "c": 6.229, "beta": 89.56}, "sites": [["Cu", "1a", 0, 0, 0], ["Cu", "2j", 0.5, 0.2483, 0], ["Cu", "2m", 0.3337, 0, 0.6671], ["Cu", "2n", 0.3343, 0.5, 0.6651], ["Cu", "4o", 0.1674, 0.2489, 0.335], ["Zn", "1b", 0, 0.5, 0]], "relaxed_in": "r²SCAN", "before_relaxation": {"source": "a guess, made by putting other elements into another crystal's structure, and relaxing or resizing it with learned potentials", "space_group": "P2/m", "cell": {"a": 4.4, "b": 5.089, "c": 6.229, "beta": 90.04}, "sites": [["Cu", "1a", 0, 0, 0], ["Cu", "2j", 0.5, 0.2487, 0], ["Cu", "2m", 0.3335, 0, 0.6677], ["Cu", "2n", 0.3344, 0.5, 0.6657], ["Cu", "4o", 0.1673, 0.249, 0.335], ["Zn", "1b", 0, 0.5, 0]]}}, "notes_on_the_results": {"notes": ["The relaxed crystal is itself among the listed phases, one built by analogy with a form of Cu₅Au₆Zn.", "No lower state came from starting with parallel spins."]}, "run_times": {"relaxation_and_ground_state": ["The learned potential PET-MAD, first guess at the structure, which DFT may not use (12 atoms): 14 s on 4 vCPUs (Intel Xeon).", "r²SCAN single point, 2 runs (12 atoms): 12 s (72 k-points, spin-polarised) and 15 s (240 k-points, light settings) on 4 vCPUs (AMD EPYC).", "r²SCAN single point, 3 runs (12 atoms): from 9 s (240 k-points, spin-polarised, light settings) to 14 s (600 k-points) on 16 vCPUs (AMD EPYC), summing to 35 s.", "r²SCAN relaxation, 2 runs (12 atoms): 11 s (294 k-points, 4 steps) and 27 s (600 k-points, 5 steps) on 16 vCPUs (AMD EPYC).", "r²SCAN single point with band energies (12 atoms, 324 k-points, bands at 460 k-points): 26 s on 16 vCPUs (AMD EPYC).", "Together these used 29 vCPU-minutes."]}}